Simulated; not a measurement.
{"formula": "CoSCl", "space_group": "Pmmn", "property": "magnetic ground state among collinear orders", "method": {"name": "r²SCAN+rVV10", "program": "dft", "known_error": "On insulators without a U in our tests, it told rightly whether a magnet has a net moment or is an antiferromagnet in 124 of 135, missed measured ordered moments by 0.4 μB on average, and gave an order to 9 of 22 that really have none. Its competing phases and elements may have used any of our builds. Put on one zero, their energies agreed within 0.13 meV per atom in nine of ten, but about one magnetic run in fifty ended in another state."}, "caution": "Some of these results are doubtful; see the notes after them.", "structure": {"origin_choice": 2, "cell": {"a": 3.279, "b": 4.427, "c": 7.29}, "sites": [["Co", "2a", 0.25, 0.25, 0.1339], ["S", "2b", 0.25, 0.75, 0.0691], ["Cl", "2b", 0.25, 0.75, 0.6516]], "relaxed_in": "r²SCAN+rVV10", "starting_structure": "a calculated one, made by putting other elements into a structure from the Materials Project or the Crystallography Open Database and relaxing it with the learned potential PET-OMat"}, "values": {"magnetic_order": "none", "kind_of_order_is_decided_in_this_method": true, "net_moment_μB_per_formula_unit": 0.0}, "ground_state": {"method": "r²SCAN+rVV10", "program": "dft", "energy_above_hull_meV_per_atom": 83}, "notes_on_the_results": {"notes": ["Another structure of this formula, one from OQMD in space group C2/m, lies 11 meV per atom below the crystal.", "No lower state came from starting with parallel or opposed spins.", "In r²SCAN+rVV10, a gap as narrow as this crystal's is often half the real one, or less."]}}